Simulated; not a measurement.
{"material": "Cu₃Au(111) on CoSi₂(110) (fluorite structure)", "family": "metal films on silicides and a germanide", "design": {"metal": "Cu3Au(111)", "substrate": "CoSi2(110)"}, "interface": "Cu₃Au(111) on CoSi₂(110) (fluorite structure)", "metal_structure": "L1₂", "model": "A clean film on a clean face, at 0 K. It is strained to a common cell with at least six of its atoms to a layer, and never to a smaller one or a multiple of that, even where the two lattices match, so it usually meets the face at many different sites. The work of adhesion is the work to part them, or twice the metal's surface energy if that is less. The contact angle follows from it by the Young–Dupré equation.", "method": "r²SCAN+rVV10 with PAW at 450 eV, in the DFT code. The learned potential PET-MAD searched for the face's reconstruction and the film's placing, and DFT relaxed the lowest that it found, with the ceramic's lower half held and the film's outer layers rigid. There is no dipole correction. Each material's crystal and surface energy, and an insulator's band edges, were calculated once beforehand, and aren't among this design's timed runs.", "check_against_measurements": {"summary": "No measurement of wetting was found for these crystals, so the values are unchecked. On insulating oxides and halides, the same method's changes were 0.73 J/m² off, against 0.84 for predicting none.", "properties": {}}, "warnings": ["The film is perfectly ordered, and none of its elements is let gather at a face. Its contact angle is only formal."], "work_of_adhesion_J_per_m2": 3.06, "work_to_part_J_per_m2": 3.06, "work_to_part_before_sides_relax_J_per_m2": 3.29, "work_to_part_by_PET_MAD_J_per_m2": 2.47, "given_back_as_sides_relax_J_per_m2": {"film": 0.17, "ceramic": 0.06}, "contact_angle_degrees": 28, "metal_surface_energy_J_per_m2": 1.63, "ceramic_surface_energy_mean_of_both_faces_J_per_m2": 2.19, "first_layer_above_highest_ceramic_atom_angstrom": 2.02, "first_layer_to_nearest_ceramic_atom": {"Au–Si": {"least_angstrom": 2.42, "mean_angstrom": 2.53, "film_atoms": 4, "film_atoms_near_the_least": 4, "near_means_within_angstrom": 0.35}, "Au–Co": {"least_angstrom": 2.59, "mean_angstrom": 2.83, "film_atoms": 4, "film_atoms_near_the_least": 3, "near_means_within_angstrom": 0.35}, "Cu–Si": {"least_angstrom": 2.33, "mean_angstrom": 2.46, "film_atoms": 12, "film_atoms_near_the_least": 11, "near_means_within_angstrom": 0.35}, "Cu–Co": {"least_angstrom": 2.37, "mean_angstrom": 2.7, "film_atoms": 12, "film_atoms_near_the_least": 10, "near_means_within_angstrom": 0.35}}, "in_the_top_angstrom_of_a_cell_of_the_bare_face": "1 Co and 2 Si", "area_angstrom2": 99.6, "film_principal_strains": [0.0309, 0.01], "angle_as_laid_between_film_shortest_in_plane_bond_and_face_shortest_repeat_degrees": 29.5, "k_mesh": [5, 2, 1], "crystals": ["CoSi₂ is indexed in Fm-3m, with a = 5.308 Å, as DFT relaxed it. It started from the Crystallography Open Database's entry 1008148, which PET-MAD relaxed first.", "Cu₃Au is indexed in Pm-3m, with a = 3.716 Å, as DFT relaxed it. It started from the Crystallography Open Database's entry 9013496, which PET-MAD relaxed first."], "structure_relaxed_by_PET_MAD": {"cell_angstrom": [[0.0, 5.308, 0.0], [-18.766, 0.0, 0.0], [0.0, 0.0, 27.034]], "elements": ["Si", "Si", "Si", "Si", "Si", "Si", "Si", "Si", "Si", "Si", "Co", "Co", "Co", "Co", "Co", "Si", "Si", "Si", "Si", "Si", "Si", "Si", "Si", "Si", "Si", "Co", "Co", "Co", "Co", "Co", "Si", "Si", "Si", "Si", "Si", "Si", "Si", "Si", "Si", "Si", "Co", "Co", "Co", "Co", "Co", "Si", "Si", "Si", "Si", "Si", "Si", "Si", "Si", "Si", "Si", "Co", "Co", "Co", "Co", "Co", "Si", "Si", "Si", "Si", "Si", "Si", "Si", "Si", "Si", "Si", "Co", "Co", "Co", "Co", "Co", "Cu", "Cu", "Cu", "Cu", "Cu", "Cu", "Cu", "Cu", "Cu", "Cu", "Cu", "Cu", "Au", "Au", "Au", "Au", "Cu", "Cu", "Cu", "Cu", "Cu", "Cu", "Cu", "Cu", "Cu", "Cu", "Cu", "Cu", "Au", "Au", "Au", "Au", "Cu", "Cu", "Cu", "Cu", "Cu", "Cu", "Cu", "Cu", "Cu", "Cu", "Cu", "Cu", "Au", "Au", "Au", "Au", "Cu", "Cu", "Cu", "Cu", "Cu", "Cu", "Cu", "Cu", "Cu", "Cu", "Cu", "Cu", "Au", "Au", "Au", "Au"], "positions_angstrom": [[-13.129, 3.995, 5.572], [-9.376, 3.995, 5.572], [-5.623, 3.995, 5.572], [-1.87, 3.995, 5.572], [-16.882, 3.995, 5.572], [-13.129, 1.321, 5.571], [-9.376, 1.321, 5.571], [-5.623, 1.321, 5.571], [-1.87, 1.321, 5.571], [-16.882, 1.321, 5.571], [-15.005, 0.004, 5.5], [-11.252, 0.004, 5.5], [-7.499, 0.004, 5.5], [-3.746, 0.004, 5.5], [-18.758, 0.004, 5.5], [-15.008, 1.316, 7.375], [-11.255, 1.316, 7.375], [-7.502, 1.316, 7.375], [-3.749, 1.316, 7.375], [-18.761, 1.316, 7.375], [-15.008, 3.996, 7.374], [-11.255, 3.996, 7.374], [-7.502, 3.996, 7.374], [-3.749, 3.996, 7.374], [-18.761, 3.996, 7.374], [-13.132, 2.656, 7.408], [-9.379, 2.656, 7.408], [-5.626, 2.656, 7.408], [-1.873, 2.656, 7.408], [-16.885, 2.656, 7.408], [-13.136, 3.981, 9.267], [-9.383, 3.981, 9.267], [-5.63, 3.981, 9.267], [-1.876, 3.981, 9.267], [-16.889, 3.981, 9.267], [-13.136, 1.327, 9.267], [-9.383, 1.327, 9.267], [-5.63, 1.327, 9.267], [-1.876, 1.327, 9.267], [-16.889, 1.327, 9.267], [-15.013, 0.0, 9.267], [-11.259, 0.0, 9.267], [-7.506, 0.0, 9.267], [-3.753, 0.0, 9.267], [0.0, 0.0, 9.267], [-15.026, 1.356, 11.128], [-11.276, 1.285, 11.184], [-7.506, 1.265, 11.174], [-3.738, 1.287, 11.185], [-18.743, 1.348, 11.129], [-14.993, 4.04, 11.161], [-11.256, 3.968, 11.156], [-7.507, 3.933, 11.132], [-3.754, 3.964, 11.16], [-18.776, 4.034, 11.158], [-13.147, 2.67, 11.182], [-9.39, 2.602, 11.154], [-5.63, 2.602, 11.172], [-1.862, 2.665, 11.174], [-16.889, 2.704, 11.115], [-13.222, 4.023, 13.021], [-9.413, 3.844, 13.025], [-5.598, 3.874, 13.032], [-1.762, 4.012, 13.007], [-16.878, 4.114, 12.834], [-13.149, 1.315, 12.97], [-9.365, 1.232, 12.977], [-5.656, 1.217, 12.997], [-1.843, 1.301, 12.943], [-16.899, 1.502, 12.973], [-15.081, 0.121, 13.044], [-11.263, -0.082, 13.045], [-7.524, -0.109, 12.994], [-3.734, -0.081, 13.049], [-18.69, 0.094, 13.054], [-14.574, 7.132, 14.982], [-28.509, 5.044, 15.053], [-23.907, 7.66, 15.039], [-19.306, 4.468, 15.239], [-16.803, 5.791, 15.056], [-30.746, 3.69, 15.059], [-26.158, 6.406, 15.101], [-21.644, 3.663, 15.041], [-14.434, 4.538, 15.152], [-28.512, 7.692, 15.066], [-23.934, 5.079, 15.115], [-19.142, 7.207, 14.859], [-16.847, 3.196, 15.098], [-30.844, 6.378, 15.23], [-26.197, 3.691, 15.129], [-21.58, 6.352, 15.228], [-15.984, 4.71, 17.25], [-30.011, 7.545, 17.309], [-25.375, 4.906, 17.279], [-20.618, 7.607, 17.223], [-18.282, 3.451, 17.295], [-13.656, 6.045, 17.272], [-27.705, 3.58, 17.259], [-23.053, 6.235, 17.302], [-15.967, 7.38, 17.25], [-30.052, 4.878, 17.259], [-25.384, 7.577, 17.257], [-20.722, 4.926, 17.31], [-18.334, 6.111, 17.198], [-13.611, 3.38, 17.226], [-27.703, 6.23, 17.251], [-23.036, 3.571, 17.247], [-17.518, 7.503, 19.389], [-31.592, 4.849, 19.389], [-26.9, 7.503, 19.389], [-22.209, 4.849, 19.389], [-15.172, 3.522, 19.389], [-29.246, 6.176, 19.389], [-24.555, 3.522, 19.389], [-19.863, 6.176, 19.389], [-17.518, 4.85, 19.389], [-31.592, 7.503, 19.389], [-26.9, 4.85, 19.389], [-22.209, 7.503, 19.389], [-15.172, 6.176, 19.389], [-29.246, 3.522, 19.389], [-24.555, 6.176, 19.389], [-19.863, 3.522, 19.389], [-14.39, 7.503, 21.534], [-28.464, 4.849, 21.534], [-23.773, 7.503, 21.534], [-19.082, 4.849, 21.534], [-16.736, 6.176, 21.534], [-30.81, 3.522, 21.534], [-26.119, 6.176, 21.534], [-21.427, 3.522, 21.534], [-14.39, 4.849, 21.534], [-28.464, 7.503, 21.534], [-23.773, 4.849, 21.534], [-19.082, 7.503, 21.534], [-16.736, 3.522, 21.534], [-30.81, 6.176, 21.534], [-26.119, 3.522, 21.534], [-21.427, 6.176, 21.534]]}, "structure_relaxed_by_DFT": {"cell_angstrom": [[0.0, 5.308, 0.0], [-18.766, 0.0, 0.0], [0.0, 0.0, 27.034]], "elements": ["Si", "Si", "Si", "Si", "Si", "Si", "Si", "Si", "Si", "Si", "Co", "Co", "Co", "Co", "Co", "Si", "Si", "Si", "Si", "Si", "Si", "Si", "Si", "Si", "Si", "Co", "Co", "Co", "Co", "Co", "Si", "Si", "Si", "Si", "Si", "Si", "Si", "Si", "Si", "Si", "Co", "Co", "Co", "Co", "Co", "Si", "Si", "Si", "Si", "Si", "Si", "Si", "Si", "Si", "Si", "Co", "Co", "Co", "Co", "Co", "Si", "Si", "Si", "Si", "Si", "Si", "Si", "Si", "Si", "Si", "Co", "Co", "Co", "Co", "Co", "Cu", "Cu", "Cu", "Cu", "Cu", "Cu", "Cu", "Cu", "Cu", "Cu", "Cu", "Cu", "Au", "Au", "Au", "Au", "Cu", "Cu", "Cu", "Cu", "Cu", "Cu", "Cu", "Cu", "Cu", "Cu", "Cu", "Cu", "Au", "Au", "Au", "Au", "Cu", "Cu", "Cu", "Cu", "Cu", "Cu", "Cu", "Cu", "Cu", "Cu", "Cu", "Cu", "Au", "Au", "Au", "Au", "Cu", "Cu", "Cu", "Cu", "Cu", "Cu", "Cu", "Cu", "Cu", "Cu", "Cu", "Cu", "Au", "Au", "Au", "Au"], "positions_angstrom": [[-13.129, 3.995, 5.572], [-9.376, 3.995, 5.572], [-5.623, 3.995, 5.572], [-1.87, 3.995, 5.572], [-16.882, 3.995, 5.572], [-13.129, 1.321, 5.571], [-9.376, 1.321, 5.571], [-5.623, 1.321, 5.571], [-1.87, 1.321, 5.571], [-16.882, 1.321, 5.571], [-15.005, 0.004, 5.5], [-11.252, 0.004, 5.5], [-7.499, 0.004, 5.5], [-3.746, 0.004, 5.5], [-18.758, 0.004, 5.5], [-15.008, 1.316, 7.375], [-11.255, 1.316, 7.375], [-7.502, 1.316, 7.375], [-3.749, 1.316, 7.375], [-18.761, 1.316, 7.375], [-15.008, 3.996, 7.374], [-11.255, 3.996, 7.374], [-7.502, 3.996, 7.374], [-3.749, 3.996, 7.374], [-18.761, 3.996, 7.374], [-13.132, 2.656, 7.408], [-9.379, 2.656, 7.408], [-5.626, 2.656, 7.408], [-1.873, 2.656, 7.408], [-16.885, 2.656, 7.408], [-13.136, 3.981, 9.267], [-9.383, 3.981, 9.267], [-5.63, 3.981, 9.267], [-1.876, 3.981, 9.267], [-16.889, 3.981, 9.267], [-13.136, 1.327, 9.267], [-9.383, 1.327, 9.267], [-5.63, 1.327, 9.267], [-1.876, 1.327, 9.267], [-16.889, 1.327, 9.267], [-15.013, 0.0, 9.267], [-11.259, 0.0, 9.267], [-7.506, 0.0, 9.267], [-3.753, 0.0, 9.267], [0.0, 0.0, 9.267], [-15.033, 1.354, 11.102], [-11.272, 1.288, 11.157], [-7.512, 1.278, 11.156], [-3.746, 1.29, 11.158], [-18.739, 1.344, 11.108], [-15.002, 4.036, 11.141], [-11.254, 3.974, 11.132], [-7.511, 3.94, 11.113], [-3.757, 3.968, 11.133], [-18.771, 4.027, 11.14], [-13.147, 2.667, 11.191], [-9.396, 2.614, 11.154], [-5.624, 2.611, 11.174], [-1.862, 2.661, 11.182], [-16.886, 2.699, 11.115], [-13.226, 4.035, 12.993], [-9.41, 3.849, 13.02], [-5.619, 3.884, 13.022], [-1.768, 4.023, 12.988], [-16.878, 4.109, 12.816], [-13.147, 1.298, 12.945], [-9.368, 1.246, 12.972], [-5.666, 1.219, 12.991], [-1.854, 1.28, 12.916], [-16.901, 1.509, 12.972], [-15.083, 0.131, 13.024], [-11.267, -0.078, 13.021], [-7.535, -0.096, 12.967], [-3.741, -0.079, 13.022], [-18.688, 0.096, 13.039], [-14.592, 7.114, 14.964], [-28.527, 5.037, 15.054], [-23.908, 7.673, 15.012], [-19.318, 4.419, 15.198], [-16.808, 5.773, 15.049], [-30.746, 3.724, 15.034], [-26.16, 6.412, 15.064], [-21.686, 3.699, 15.004], [-14.453, 4.51, 15.108], [-28.523, 7.712, 15.036], [-23.929, 5.083, 15.113], [-19.138, 7.156, 14.835], [-16.863, 3.175, 15.05], [-30.852, 6.407, 15.182], [-26.202, 3.699, 15.062], [-21.588, 6.388, 15.178], [-15.976, 4.705, 17.193], [-30.005, 7.555, 17.25], [-25.396, 4.916, 17.212], [-20.603, 7.655, 17.138], [-18.256, 3.454, 17.248], [-13.668, 6.026, 17.201], [-27.708, 3.599, 17.195], [-23.055, 6.25, 17.242], [-15.986, 7.384, 17.202], [-30.058, 4.894, 17.204], [-25.382, 7.594, 17.198], [-20.742, 4.951, 17.242], [-18.353, 6.104, 17.142], [-13.609, 3.358, 17.161], [-27.701, 6.257, 17.191], [-23.046, 3.586, 17.193], [-17.516, 7.506, 19.301], [-31.59, 4.852, 19.301], [-26.898, 7.506, 19.301], [-22.207, 4.852, 19.301], [-15.17, 3.526, 19.301], [-29.244, 6.179, 19.301], [-24.553, 3.526, 19.301], [-19.861, 6.179, 19.301], [-17.516, 4.852, 19.301], [-31.59, 7.506, 19.301], [-26.898, 4.852, 19.301], [-22.207, 7.506, 19.301], [-15.17, 6.179, 19.301], [-29.244, 3.526, 19.301], [-24.553, 6.179, 19.301], [-19.861, 3.526, 19.301], [-14.388, 7.506, 21.446], [-28.462, 4.852, 21.446], [-23.771, 7.506, 21.446], [-19.079, 4.852, 21.446], [-16.734, 6.179, 21.446], [-30.808, 3.526, 21.446], [-26.116, 6.179, 21.446], [-21.425, 3.526, 21.446], [-14.388, 4.852, 21.446], [-28.462, 7.506, 21.446], [-23.771, 4.852, 21.446], [-19.079, 7.506, 21.446], [-16.734, 3.526, 21.446], [-30.808, 6.179, 21.446], [-26.116, 3.526, 21.446], [-21.425, 6.179, 21.446]]}, "run_times": ["search of a film's placings with PET-MAD (139 atoms): 107 s on 16 vCPUs (AMD EPYC).", "r²SCAN+rVV10 relaxation of a slab, 5 runs (64 to 139 atoms): 49 to 867 s each on 16 vCPUs (AMD EPYC)."]}